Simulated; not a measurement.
{"formula": "Sc2AgAl8", "space_group": "P4/mmm", "property": "Bader charges", "method": {"name": "r²SCAN, with Bader's analysis of the density", "program": "our DFT code", "known_error": "In our tests on over 100 crystals, our DFT code's and VASP's mean charges of an element differed by 0.01 e in the median, and by about 0.3 e at most, in perchlorates, where our DFT code's match a calculation with all the electrons."}, "notes": ["Sites are numbered by element in the order of the structure's list, and are given only where an element's atoms differ by 0.05 e or more.", "A Bader charge is not an oxidation state: in a salt it's usually smaller, and in an alloy it also counts how the atoms share the space.", "Our own script averages the atoms' charges, and gives any maximum of the density on a bond between two like atoms of a non-metal or metalloid to those atoms.", "Electrons between the atoms, as in an electride, count as an atom's unless the density has a maximum there."], "values": {"mean_charges_e": {"Sc": 1.28, "Ag": -2.74, "Al": 0.02}, "charges_of_unlike_sites_e": {"Al1": -0.48, "Al2": -0.2, "Al3": 0.39}, "mean_basin_volumes_Å3": {"Sc": 11.6, "Ag": 30.9, "Al": 17.3}}, "structure": {"cell": {"a": 4.185, "c": 11.005}, "sites": [["Sc", "2g", 0, 0, 0.3197], ["Ag", "1a", 0, 0, 0], ["Al", "2e", 0, 0.5, 0.5], ["Al", "2h", 0.5, 0.5, 0.3132], ["Al", "4i", 0, 0.5, 0.1393]], "relaxed_in": "r²SCAN", "starting_structure": "a calculated one from the Alexandria database"}, "ground_state": {"method": "r²SCAN", "program": "our DFT code", "energy_above_hull_meV_per_atom": 61, "magnetic_order": "none"}, "run_times": {"this_property": ["Our DFT code, r²SCAN single point with Bader charges (11 atoms, 432 k-points): 22 s on 4 vCPUs (AMD EPYC)."]}}